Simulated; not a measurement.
{"formula": "Ba3In5", "space_group": "Cmcm", "property": "electric field gradients and quadrupole couplings", "method": {"name": "r²SCAN", "program": "dft", "known_error": "In our tests on 74 crystals, 83 quadrupole couplings of various elements lay typically 10% from the measured ones, and within 25% four times in five, though small ones can be far off."}, "notes": ["The gradients are for atoms at rest. Vzz is the tensor's principal value of largest size. A coupling is the size of eQVzz/h, for the isotope's tabulated quadrupole moment Q (Stone, IAEA, INDC(NDS)-0833, 2021). A site's number counts its element's sites in the structure's order.", "Spin–orbit coupling is left out, which can move the gradients at and beside In. In our tests it moved some heavy elements' by next to nothing, and Bi's in Bi₂Se₃ by over half."], "caution": "Some of these results are doubtful; see the notes after them.", "values": {"sites": {"Ba1": {"Vzz_1e21_V_per_m2": 1.14, "asymmetry": 0.9, "isotope": "137Ba", "quadrupole_coupling_size_MHz": 6.52, "highest_NQR_line_MHz": 3.68}, "Ba2": {"Vzz_1e21_V_per_m2": 5.06, "asymmetry": 0.17, "isotope": "137Ba", "quadrupole_coupling_size_MHz": 28.9, "highest_NQR_line_MHz": 14.5}, "In1": {"Vzz_1e21_V_per_m2": 5.34, "asymmetry": 0.06, "Vzz_axis": "along c", "isotope": "115In", "quadrupole_coupling_size_MHz": 99.7, "highest_NQR_line_MHz": 16.6}, "In2": {"Vzz_1e21_V_per_m2": 4.92, "asymmetry": 0.46, "Vzz_axis": "along b", "isotope": "115In", "quadrupole_coupling_size_MHz": 91.8, "highest_NQR_line_MHz": 15.0}, "In3": {"Vzz_1e21_V_per_m2": -1.94, "asymmetry": 0.65, "Vzz_axis": "at 60° to its shortest bond (to In)", "isotope": "115In", "quadrupole_coupling_size_MHz": 36.3, "highest_NQR_line_MHz": 5.84}}}, "structure": {"cell": {"a": 5.172, "b": 12.434, "c": 17.322}, "sites": [["Ba", "4c", 0, 0.1256, 0.25], ["Ba", "8f", 0, 0.409, 0.1071], ["In", "4c", 0, 0.8312, 0.25], ["In", "8f", 0, 0.1186, 0.0321], ["In", "8f", 0, 0.2929, 0.5984]], "relaxed_in": "r²SCAN", "starting_structure": "a calculated one, made by putting other elements into a structure from the Materials Project or the Crystallography Open Database and relaxing it with the learned potential PET-OMat"}, "ground_state": {"method": "r²SCAN", "program": "dft", "energy_above_hull_meV_per_atom": 3, "magnetic_order": "none"}, "notes_on_the_results": {"notes": ["By Löwdin's projections, In1's p orbital along the axis of Vzz holds 0.64 electrons, and the two across it 0.80 each on average; In2's p orbital along the axis of Vzz holds 0.65 electrons, and the two across it 0.72 each on average; In3's p orbital along the axis of Vzz holds 0.73 electrons, and the two across it 0.71 each on average. These counts move charge from anions to cations, so they compare only between sites with like neighbours, and to about 0.03 electron. In our tests an imbalance of under 0.2 electron followed the gradient poorly.", "At Ba1 and Ba2, a coarser mesh of k-points may change the gradient by up to a quarter, or by 0.04 × 10²¹ V/m² where it is small.", "Where the asymmetry is near 1, Vzz's sign and axis say little."]}, "run_times": {"this_property": ["r²SCAN single point with electric field gradients, 2 runs (16 atoms): 16 s (160 k-points) and 26 s (384 k-points) on 16 vCPUs (AMD EPYC).", "r²SCAN single point (16 atoms, 160 k-points): 26 s on 16 vCPUs (AMD EPYC).", "Together these used 18 vCPU-minutes."]}}